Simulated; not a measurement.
{"formula": "Ba4Sb2O9", "space_group": "P6_3/mmc", "property": "orbital make-up of the electronic states", "method": {"name": "r²SCAN, with Löwdin's projections of the states", "program": "our DFT code", "known_error": "In our tests on 61 crystals, our DFT code and VASP agreed within 0.05 eV on a centre and 1 point on a share nine times in ten, but another choice of orbitals often changes a share by 10 to 60% of itself, and typically moves a centre by 0.1 eV, or by 0.3 for an early metal's d and 0.7 for a metal's p."}, "notes": ["Our DFT code projects the states on free atoms' orbitals, made orthogonal by Löwdin's method, and our own script averages over energy, so counts and shares are approximate.", "A shell's centre is the mean energy of the middle 80% of its filled states, over all its element's atoms, and its marks are the means around their 10% and 90% points. Its count includes its share of the bonds, so a formally empty shell has one too.", "What a shell has below the lowest energy that is counted, as in the 2s bands of N, O and F, is left out, so its count can be short.", "Energies are from the valence-band top, and states are counted down to −12 eV, or −17 for Ba 5p and Sb 5s. A shell may have gaps between its marks, so its centre is a mean and needn't be a level. Weight in a distant band can pull a mark far out, and the centre too.", "The shares of the highest filled and the lowest empty state are means over any states that are degenerate with them. Those within 0.3 eV can differ, since a flatter band nearby can outweigh that state.", "The empty d shell of Ba is projected on for the shares, and not for the counts.", "The d shell of Ba is wide enough to take in part of the neighbours' states, so its weight in the filled states can be too high.", "These states are calculated without spin–orbit coupling, which would split Ba 5p and Sb 5p.", "The remaining notes are on the crystal's structure and ground state.", "A real form can lie above another if it is made at high pressure or temperature. DFT can also misrank two forms, as r²SCAN puts rutile above anatase, and hcp Co above bcc.", "The gap in r²SCAN is typically 20 to 30% too narrow, by our tests."], "caution": "Some of these results are doubtful; see the notes after them.", "structure": {"cell": {"a": 6.022, "c": 16.862}, "sites": [["Ba", "2a", 0, 0, 0], ["Ba", "2b", 0, 0, 0.25], ["Ba", "4f", "1/3", "2/3", 0.1288], ["Sb", "4f", "1/3", "2/3", 0.6633], ["O", "6h", 0.5199, 0.0398, 0.25], ["O", "12k", 0.1712, 0.3424, 0.6104]], "relaxed_in": "r²SCAN", "starting_structure": "a calculated one from the Materials Project"}, "values": {"filled_shells": {"Ba 5p": {"electrons_per_atom": 5.9, "centre_eV": -10.77, "lower_mark_eV": -11.4, "upper_mark_eV": -9.3}, "Sb 5s": {"electrons_per_atom": 0.7, "centre_eV": -6.93, "lower_mark_eV": -8.1, "upper_mark_eV": -6.2}, "Sb 5p": {"electrons_per_atom": 1.1, "centre_eV": -3.69, "lower_mark_eV": -4.9, "upper_mark_eV": -2.6}, "O 2p": {"electrons_per_atom": 5.2, "centre_eV": -1.56, "lower_mark_eV": -4.6, "upper_mark_eV": -0.3}}, "shares_within_0.3_eV_of_the_valence_band_top_percent": {"O 2p": 96, "Ba 5d": 2, "the rest": 2}, "shares_within_0.3_eV_of_the_conduction_band_bottom_percent": {"Ba 5d": 15, "O 2p": 13, "Sb 5s": 9, "the rest": 62}, "shares_of_the_highest_filled_state_percent": {"O 2p": 99, "the rest": 1}, "shares_of_the_lowest_empty_state_percent": {"Ba 5d": 14, "O 2p": 11, "Sb 5s": 9, "the rest": 66}}, "ground_state": {"method": "r²SCAN", "program": "our DFT code", "energy_above_hull_meV_per_atom": 16, "magnetic_order": "none"}, "notes_on_the_results": {"notes": ["The highest energy at which Ba 5p holds most of the states is −9.66 eV, and the next band begins 2.35 eV above that.", "The rest of the states lies in shells that aren't named, such as most elements' outer s, or in no orbital, as between the atoms. At the conduction-band bottom it is so large that the named shells are a poor description. Most metals' empty p shells aren't projected on, so their neighbours' counts and shares take in part of that weight.", "The remaining notes are on the crystal's structure and ground state.", "The crystal lies 16 meV per atom above another structure of this formula, one built by analogy with a form of Ba₄Ta₂O₉, in space group P6_3/m."]}, "run_times": {"this_property": ["Our DFT code, r²SCAN single point with density of states, 2 runs (30 atoms, 75 k-points, 484-point k-mesh for the density of states): 38 to 40 s each on 16 vCPUs (AMD EPYC).", "Of these, the runs added for the analysis of the shells (methods run: r²SCAN) used 10 vCPU-minutes.", "Of these, the runs added for the analysis of the band edges (methods run: r²SCAN) used 11 vCPU-minutes.", "A calculation may also rest on runs that weren't added for it."]}}